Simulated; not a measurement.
{"formula": "Zr3Cu2Zn9", "space_group": "Immm", "property": "relaxed structure and formation energy", "method": {"name": "r²SCAN", "program": "dft", "known_error": "On alloys and other crystals with few anions or none in our tests, it missed measured formation enthalpies by 0.05 eV per atom and volumes by 1.5% on average. Its competing phases and elements may have used any of our builds. Put on one zero, their energies agreed within 0.13 meV per atom in nine of ten, but about one magnetic run in fifty ended in another state."}, "notes": ["A learned potential took the relaxation's first steps, and DFT finished it. No distortion of lower symmetry was looked for, except any that an order of spins or orbitals brings, so the crystal may be unstable against one.", "The hull is built from a list of measured and predicted phases of these elements, in the same method. Most of those were relaxed by a learned potential and then loosely by DFT, which in a few left the potential's cell as it was.", "In our tests the cohesive energies of 22 transition metals missed by 0.4 eV per atom on average, and a compound carries its elements' errors in proportion.", "The states at the Fermi level are averaged over about 0.1 eV.", "A label such as Zr1 counts that element's sites, in the structure's order.", "The formation energy is relative to ω-Zr (lower in r²SCAN than its usual form), fcc Cu and hcp Zn.", "Our list of phases has no other structure of this formula, so none was compared."], "structure": {"cell": {"a": 4.172, "b": 8.651, "c": 11.939}, "sites": [["Zr", "2a", 0, 0, 0], ["Zr", "4i", 0, 0, 0.291], ["Cu", "4h", 0, 0.1621, 0.5], ["Zn", "2d", 0.5, 0, 0.5], ["Zn", "8l", 0, 0.2827, 0.1394], ["Zn", "8l", 0, 0.3615, 0.3511]], "relaxed_in": "r²SCAN", "before_relaxation": {"source": "a calculated one from the Alexandria database", "space_group": "Immm", "cell": {"a": 4.236, "b": 8.784, "c": 11.991}, "sites": [["Zr", "2a", 0, 0, 0], ["Zr", "4i", 0, 0, 0.2897], ["Cu", "4h", 0, 0.1588, 0.5], ["Zn", "2d", 0.5, 0, 0.5], ["Zn", "8l", 0, 0.2821, 0.1408], ["Zn", "8l", 0, 0.3623, 0.3535]]}}, "values": {"formation_energy_eV_per_atom": -0.267, "energy_above_hull_meV_per_atom": 24, "cohesive_energy_eV_per_atom": 2.99, "band_gap_eV": 0.0, "states_at_fermi_level_per_eV_per_atom": 0.4, "unenhanced_sommerfeld_coefficient_mJ_per_K2_per_mol_of_atoms": 0.93, "density_g_per_cm3": 7.62, "volume_Å3_per_atom": 15.39, "magnetic_order": "none", "dimensions_of_bonding": 3, "is_polar": false, "nearest_neighbours_Å": {"Zn–Zn": 2.4, "Cu–Zn": 2.48, "Zr–Cu": 2.86, "Zr–Zn": 2.93}, "neighbours": {"Zr1": "12 Zn (4 at 2.96 and 8 at 2.99 Å) and 2 Zr at 3.47 Å", "Zr2": "2 Cu at 2.86 Å, 14 Zn at 2.93 to 3.25 Å and 1 Zr at 3.47 Å", "Cu": "8 Zn (2 at 2.48, 2 at 2.51 and 4 at 2.71 Å), 1 Cu at 2.80 Å and 2 Zr at 2.86 Å", "Zn1": "4 Zn at 2.51 Å, 4 Cu at 2.51 Å and 4 Zr at 3.25 Å", "Zn2": "4 Zn (2 at 2.43, 1 at 2.51 and 1 at 2.62 Å), 2 Cu at 2.71 Å and 4 Zr (2 at 2.93, 1 at 2.96 and 1 at 3.04 Å)", "Zn3": "4 Zn (1 at 2.40, 2 at 2.43 and 1 at 2.62 Å), 1 Cu at 2.48 Å and 5 Zr (2 at 2.94, 2 at 2.99 and 1 at 3.21 Å)"}, "lowest_mixture_of_other_formulas": [{"formula": "Zr6Cu7Zn16", "space_group": "Fm-3m", "share_of_atoms": 0.482, "formation_energy_eV_per_atom": -0.281, "structure_is_from": "the Materials Project"}, {"formula": "ZrZn3", "space_group": "P6_3/mmc", "share_of_atoms": 0.432, "formation_energy_eV_per_atom": -0.322, "structure_is_from": "the Materials Project"}, {"formula": "ZrCu4Zn8", "space_group": "I4/mmm", "share_of_atoms": 0.086, "formation_energy_eV_per_atom": -0.193, "structure_is_from": "Alexandria"}], "energy_above_that_mixture_meV_per_atom": 24}, "notes_on_the_results": {"notes": ["No lower state came from starting with parallel or opposed spins."]}, "run_times": {"relaxation_and_ground_state": ["The learned potential PET-MAD, first guess at the structure, which DFT may not use (14 atoms): 12 s on 4 vCPUs (AMD EPYC).", "r²SCAN single point, 7 runs (14 atoms): from 12 s (160 k-points, light settings) to 23 s (144 k-points, spin-polarised, light settings) on 4 vCPUs (AMD EPYC), summing to 2.0 min.", "r²SCAN single point, 4 runs: from 15 s (14 atoms, 432 k-points) to 25 s (28 atoms, 80 k-points, spin-polarised, light settings) on 16 vCPUs (AMD EPYC), summing to 75 s.", "r²SCAN relaxation (14 atoms, 288 k-points, 7 steps): 18 s on 16 vCPUs (AMD EPYC).", "r²SCAN single point with band energies (14 atoms, 288 k-points, bands at 193 k-points): 24 s on 16 vCPUs (AMD EPYC).", "Together these used 40 vCPU-minutes."]}}